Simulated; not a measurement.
{"subject": "a clean grain boundary", "material": "MgO (rock salt)", "boundary": "Σ3 (111)[1-10] symmetric tilt boundary", "method": "Plane-wave PAW DFT in our DFT code, at 0 K, without vibrations or spin–orbit coupling. The cell is a periodic bicrystal of 30 atoms, with two equivalent boundaries about 18 Å apart. r²SCAN relaxed its atoms (to 0.01 eV/Å, from a shaken start in place of the program's test for saddles) and its third vector, with the other two held at r²SCAN's bulk lattice. The boundary's energy is the bicrystal's excess over the perfect crystal, on the same k-points in the plane. The work of separation is the energy to part one boundary into two faces in 4 times its repeat (as those in its own had no gap), so it has no plastic work and no larger reconstruction. The faces are as the cut leaves them, and may keep part of the boundary. r²SCAN relaxed the faces on a coarser mesh, and their energy is on one as fine as the bicrystal's. The values in HSE06 and PBEsol are single points on r²SCAN's structures, scaled evenly to each method's own bulk volume. The bicrystal's mesh has 48 k-points (36 in HSE06), a Gaussian smearing of 0.01 eV is extrapolated to none, and the smooth cutoff's middle is 540 eV in r²SCAN, 510 eV in HSE06 and 510 eV in PBEsol. The search for lower electronic states was on for these energies.", "search": "Potentials only proposed the structures. 1,104 trials, many with annealing, varied the grains' slide and the boundary's number of atoms, in repeats of up to 4 coincidence cells, at the crystal's own composition. Most ran on the learned potential NEP89, and the learned potential PET-MAD ranked the best. The first two searches, which were independent, ended on the same energy. No other form came close on the potential, and r²SCAN relaxed this one. The cut is the weakest that the potential found among 35 flat and wavy ones, with the two weakest compared in r²SCAN. One atom of its faces was then moved by hand, to a hollow in which it lies lower.", "lab_check": "Too few measurements could be compared to pass or fail our energies of oxides' boundaries. The mean error of r²SCAN was 0.83 J/m² for 2 loosely measured polycrystals, MgO and Al₂O₃ (45% of their size). Two or three ordered boundaries stood for each.", "our_tests": "These are of samples from all our crystals. Of 62 boundaries searched again, about three times as long and from other seeds, 4 fell by 3 to 5% in energy and no other by over 1%. In 30, grains 1.7 times as thick changed the energy by 1.3% on average (at most 6.5%), and the excess volume by 0.03 Å (10% of its mean). Relaxing 13 again, with no symmetry and the program's own tolerances and test for saddles, left 12 within 0.5%, while one grain of the other transformed. On six, VASP's r²SCAN was within 3% of our DFT code's in the work of separation, and in the energy within 4%, or 0.003 J/m² for a twin of 0.02.", "doubts": ["Its work of separation is an upper bound, as a larger repeat or a further search may find a weaker cut."], "geometry": {"relation": "The upper grain is the lower one turned by 180° about the boundary's normal.", "disorientation_deg": 60, "lower_grain's_directions": {"x": "[1-10]", "y": "[11-2]"}, "r²SCAN_lattice_constants_A": [4.204, 4.204, 4.204], "in_series": ["symmetric tilt about [1-10], at 109.5° (the tilt angle, which is 0° on (001))", "symmetric tilt about [11-2], at 180° (the tilt angle, which is 0° on (1-10))", "twist on (111), at 60° (the twist angle)", "the misorientation of the (111) twin, on other planes through [1-10], at 0° (the plane's inclination to (111))"]}, "boundary_energy_J_m2": {"r²SCAN": 0.692, "HSE06": 0.685, "PBEsol": 0.661}, "work_of_separation_J_m2": {"r²SCAN": 4.37, "HSE06": 4.07, "PBEsol": 4.09}, "agreement": "The methods agree on the sign of the boundary's energy, and span 4% of r²SCAN's value. The methods agree on the sign of the work of separation, and span 7% of r²SCAN's value.", "in_the_RPA": {"method": "The RPA on r²SCAN's orbitals, structure and lattice, with a screening cutoff of 400 eV, beside r²SCAN on the same coarse mesh. Its convergence wasn't tested.", "mesh": [5, 5, 1], "boundary_energy_J_m2": {"RPA": 0.71, "r²SCAN": 0.692}}, "r²SCAN_plain_faces": {"about": "r²SCAN relaxed the perfect crystal's slab, 14 Å thick or more and in its smallest repeat, at the flat cut on this plane that the potential found weakest. Where the grains' planes differ, it's the mean of their two slabs. Those faces may be polar, and then lie far above the reconstructed ones that a real crystal would have. The work to those faces is the work of that cleaving less the boundary's energy.", "work_of_cleaving_the_perfect_crystal_J_m2": 11.49, "work_of_separation_to_those_faces_J_m2": 10.8}, "r²SCAN_form": {"about": "A bond joins unlike atoms within 2.63 Å, so any between like atoms go uncounted. An atom is disturbed if its nearest shells, of twelve or more atoms, lie, as a root mean square, over a tenth of the shortest bond from their places in either grain. A hole's radius is the distance from its middle to the nearest nucleus. Counts are for one boundary.", "excess_volume_A3_per_A2": 0.12, "repeat_in_coincidence_cells": 1, "repeat's_area_A2": 7.7, "the_boundary's_plane_is": "a mirror", "disturbed_atoms_per_nm2": 39.2, "net_bonds_missing_per_nm2": 0.0, "shortest_distances_A": {"bicrystal": {"Mg–Mg": 2.55, "Mg–O": 2.1, "O–O": 2.97}, "bulk": {"Mg–Mg": 2.97, "Mg–O": 2.1, "O–O": 2.97}}, "roomiest_hole's_radius_A": {"bicrystal": 1.83, "bulk": 1.82}}, "r²SCAN_sites": {"about": "The 2 most disturbed of the boundary's unlike sites, and then the bulk's.", "columns": ["element", "height_over_the_boundary_A", "in_each_repeat", "bonds", "shortest_bond_A", "mean_bond_A", "voronoi_volume_A3", "bader_charge_e"], "rows": [["O", 0.0, 1, 6, 2.14, 2.14, 10.0, -1.73], ["Mg", 1.27, 2, 6, 2.1, 2.12, 9.4, 1.74], ["Mg", "bulk", null, 6, 2.1, 2.1, 9.3, 1.74], ["O", "bulk", null, 6, 2.1, 2.1, 9.3, -1.74]]}, "band_edges_eV": {"about": "The bicrystal's levels are of its sampled k-points alone, which can miss their extremes by tenths of an eV, and a level within about 0.05 eV of an edge can't be told from it. The grains' edges are the perfect crystal's, aligned by the potentials at the atoms in their middles, and where the grains differ, the edge nearer to midgap is taken, and their offset alone narrows the cell's gap. A level beyond its edge, or a gap wider than the crystal's, comes from that sampling or the thin grains, and means only that no level was found in the gap there.", "r²SCAN": {"gap": 5.33, "the_perfect_crystal's_gap": 5.69, "highest_filled_level_over_the_valence_edge": 0.36, "lowest_empty_level_over_the_conduction_edge": 0.0}, "HSE06": {"gap": 6.19, "the_perfect_crystal's_gap": 6.55, "highest_filled_level_over_the_valence_edge": 0.35, "lowest_empty_level_over_the_conduction_edge": 0.0}, "PBEsol": {"gap": 4.28, "the_perfect_crystal's_gap": 4.62, "highest_filled_level_over_the_valence_edge": 0.33, "lowest_empty_level_over_the_conduction_edge": 0.0}}, "r²SCAN_structure": {"about": "The relaxed bicrystal, in Cartesian Å. One boundary lies at z = 18.32, and the other at about 1.", "cell": [[2.973, 0.0, 0.0], [1.486, 2.574, 0.0], [1.486, 0.858, 36.638]], "atoms": ["O 2.97 1.72 1.21", "Mg 4.46 2.57 2.49", "O 1.49 0.86 3.70", "Mg 2.97 1.72 4.91", "O 4.46 2.57 6.13", "Mg 1.49 0.86 7.34", "O 2.97 1.72 8.55", "Mg 4.46 2.57 9.77", "O 1.49 0.86 10.98", "Mg 2.97 1.72 12.19", "O 4.46 2.57 13.41", "Mg 1.49 0.86 14.62", "O 2.97 1.72 15.83", "Mg 4.46 2.57 17.04", "O 1.49 0.86 18.32", "Mg 4.46 2.57 19.59", "O 2.97 1.72 20.80", "Mg 1.49 0.86 22.02", "O 4.46 2.57 23.23", "Mg 2.97 1.72 24.44", "O 1.49 0.86 25.66", "Mg 4.46 2.57 26.87", "O 2.97 1.72 28.08", "Mg 1.49 0.86 29.30", "O 4.46 2.57 30.51", "Mg 2.97 1.72 31.73", "O 1.49 0.86 32.94", "Mg 4.46 2.57 34.15", "O 2.97 1.72 35.37", "Mg 1.49 0.86 36.58"]}, "run_times": ["search for the boundary's low forms, on the learned potential NEP89 (in LAMMPS) and the learned potential PET-MAD, 2 runs: 273 to 306 s each on 16 vCPUs (AMD EPYC, Intel Xeon).", "r²SCAN relaxation of the bulk, in our DFT code (2 atoms): 5 s on 16 vCPUs (AMD EPYC).", "r²SCAN relaxation of one form of the boundary, with single points of it and of the perfect crystal, in our DFT code (30 atoms): 38 s on 8 vCPUs (AMD EPYC).", "r²SCAN single points of the bicrystal and the perfect crystal, in our DFT code (30 atoms): 41 s on 8 vCPUs (AMD EPYC).", "search for the weakest cut, on the learned potential PET-MAD, 2 runs (30 to 120 atoms): 13 to 111 s each on 16 vCPUs (AMD EPYC, Intel Xeon).", "r²SCAN relaxation and single point of the cleaved cell, in our DFT code, 3 runs (12 to 30 atoms): 525 to 629 s each on 8 vCPUs (AMD EPYC, Intel Xeon).", "r²SCAN relaxation and single point of the cleaved cell, in our DFT code, 2 runs (120 atoms): 136 to 219 s each on 16 vCPUs (AMD EPYC).", "r²SCAN relaxation and single point of the cleaved cell, in our DFT code (120 atoms): 17 s on one H100.", "HSE06 relaxation of the bulk, in our DFT code (2 atoms): 25 s on 16 vCPUs (AMD EPYC).", "HSE06 single points of the bicrystal and the perfect crystal, in our DFT code (30 atoms): 31 s on one H200.", "HSE06 single point of the cleaved cell, in our DFT code (120 atoms): 47 s on one H100.", "PBEsol relaxation of the bulk, in our DFT code (2 atoms): 5 s on 16 vCPUs (AMD EPYC).", "PBEsol single points of the bicrystal and the perfect crystal, in our DFT code (30 atoms): 31 s on 8 vCPUs (AMD EPYC).", "PBEsol single point of the cleaved cell, in our DFT code (120 atoms): 12 s on one H100.", "search for the perfect crystal's weakest flat cut, on the learned potential PET-MAD (12 atoms): 14 s on 8 vCPUs (Intel Xeon).", "r²SCAN and RPA single points of the bicrystal and the perfect crystal, in our DFT code (30 atoms): 22 s on one H100."]}